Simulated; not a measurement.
{"material": "amorphous SiO₂/largely crystalline HfO₂ with an oxide layer of 75% Tl and 25% Ti", "family": "dipole layers between amorphous silica and largely crystalline hafnia", "design": {"dopant": "Tl", "codopant": "Ti", "share": 25}, "added_cations_1e14_per_cm2": {"Ti": 1.81, "Tl": 5.44}, "method": "Learned potentials made this structure. NEP89 quenched the two films, and PET-MAD relaxed them, and then, with every mass set to 25 u, melted the middle of the stack at 5000 K, held it at 3200 K for 4.5 ps, cooled it to 1400 K in 9 ps and then to 100 K, and relaxed it. r²SCAN at 500 eV (PAW, Γ point, dipole correction) then relaxed it for up to 12 steps, towards 0.12 eV/Å. Atoms tagged 0 stayed where the potentials put them, and those tagged 2 moved as one body. The undoped stacks' and crystalline oxides' values were calculated beforehand in the DFT code, with the same PAW files. A threshold shift is the vacuum step of a blank, which is the same stack with a layer of HfO₂, less this stack's.", "check_against_measurements": "This method missed its check: for six elements, differences between mean shifts were 0.32 V off, where 0.25 was allowed and predicting no change gives 0.44. That supports a large change's direction, and not its size. The other quantities are unchecked. Measured with Ti alone, in other stacks: about +0.25 V for 1 nm of its oxide (Maeng et al., Applied Physics Letters 96, 082905, 2010). No measured shift was compared for Tl.", "limits": "There is no silicon channel, gate metal or fixed charge, and the layer was put at the interface by hand. The potentials have no explicit long-range electrostatics. PET-MAD's energies favour large dipoles more than r²SCAN's do, so it probably exaggerates differences between layers. The slab's free faces can set its gap. The melt's height is fixed by an assumed volume for each oxide, which the added thickness mostly repeats.", "note": "This is one small glass. Its step scatters from glass to glass by 0.6 to 1.2 V, depending on the layer, so only the mean of many is a prediction. A state's shares are as the DFT code divides it among the atoms, and another division would give other shares.", "zero_of_the_shifts": "The blank only adds HfO₂ to HfO₂, which should shift nothing, yet its vacuum step lies 0.26 ± 0.05 V from that of the stack with no layer, for an unknown cause. So the zero of these shifts is unsure by about that much, and those from the blank were mostly more negative than the measured ones.", "threshold_shift_of_all_cells_V": {"mean": -0.962, "standard_error": 0.072, "cells": 125, "mean_from_the_stack_with_no_layer": -0.69}, "r2SCAN": {"vacuum_step_hafnia_less_silica_eV": -0.171, "slab_gap_eV": 3.446, "highest_filled_state_shares": {"O": 0.95, "Si": 0.0, "Hf": 0.05, "Tl": 0.0, "Ti": 0.0}, "lowest_empty_state_shares": {"O": 0.29, "Si": 0.02, "Hf": 0.03, "Tl": 0.39, "Ti": 0.28}, "threshold_shift_V": -1.505, "largest_force_left_eV_per_angstrom": 0.064, "dopants": {"Ti": {"effective_coordination_number": 3.43, "oxygen_bond_angstrom": 1.808, "share_of_its_oxygens_on_Si": 0.38, "share_of_its_oxygens_on_Hf": 0.5}, "Tl": {"effective_coordination_number": 2.68, "oxygen_bond_angstrom": 2.556, "share_of_its_oxygens_on_Si": 0.38, "share_of_its_oxygens_on_Hf": 0.62}}, "Si_O_Si_bridges": 45, "oxygens_on_one_Si": 6, "O_O_bonds": 0}, "structure_from_the_learned_potentials": {"cell_angstrom": [10.5, 10.5, 29.0], "elements": "O O O O Si O O Si Si Si O O Si O O O O Si Si O O O O O Si Si O Si O O O O O Si Si Si O Si Si Si Si O O O O O O Si O O O O O O O O O O Si Si Si O O Si O O Si O O O Si O O O Hf O O Hf O O O Hf O O Hf O Hf Hf O O O O Hf Hf Hf O O O Hf Hf O O O O O O O Hf Hf Hf Hf O O Hf Hf O O O O Hf O O Hf Hf O Hf O Hf O O O Hf O O O O O O Hf O O O O O O Tl Tl O O O Tl O Ti O O Tl Tl Ti Tl", "tags": "010010111110011101101110100110101000000001110010011010100001000001101110212112121222212221121112211222222211111112221111121121121212121222221211111111111111111", "positions_angstrom": [[6.782, 2.084, 7.486], [7.938, 8.41, 10.848], [2.41, 1.189, 8.283], [6.141, 0.869, 5.246], [1.348, 5.813, 12.551], [6.708, 7.78, 6.515], [5.899, 7.377, 12.118], [10.493, 2.14, 10.734], [10.5, 5.084, 9.816], [6.902, 8.725, 12.106], [2.89, 3.287, 12.376], [4.824, 8.987, 5.367], [7.979, 6.825, 6.933], [5.117, 2.109, 11.972], [4.572, 6.169, 9.924], [1.184, 5.255, 10.975], [10.348, 5.186, 8.168], [2.436, 0.458, 9.711], [8.262, 7.13, 9.856], [9.706, 1.882, 7.889], [1.422, 1.371, 10.565], [1.601, 1.706, 14.059], [9.546, 6.29, 10.327], [5.014, 4.557, 7.683], [5.258, 0.762, 11.078], [10.426, 5.354, 6.553], [1.465, 5.712, 6.101], [1.432, 2.978, 13.078], [2.048, 9.403, 9.387], [2.702, 5.34, 8.379], [10.14, 3.506, 9.964], [10.083, 3.88, 5.996], [0.08, 2.588, 12.272], [9.359, 0.531, 8.723], [7.016, 2.098, 5.873], [4.957, 0.007, 5.975], [5.346, 5.989, 5.425], [6.513, 0.741, 8.343], [1.21, 9.049, 8.007], [5.143, 7.518, 6.034], [9.977, 2.309, 6.342], [7.05, 6.069, 10.178], [2.001, 0.666, 16.254], [1.084, 4.494, 13.668], [9.336, 6.486, 6.057], [7.905, 10.429, 8.362], [3.787, 0.351, 10.558], [2.366, 6.455, 7.252], [0.948, 1.643, 6.007], [5.915, 9.989, 11.794], [6.136, 1.193, 9.815], [7.331, 5.355, 7.122], [9.838, 0.378, 15.434], [8.602, 1.874, 5.533], [4.021, 3.605, 9.985], [1.222, 7.476, 7.797], [6.362, 3.542, 5.473], [3.753, 7.246, 6.898], [2.174, 0.802, 6.687], [5.702, 6.112, 11.093], [5.979, 4.816, 6.403], [10.334, 9.829, 8.282], [5.356, 10.391, 7.572], [4.13, 4.898, 9.0], [1.809, 9.721, 6.659], [0.361, 7.002, 12.954], [4.306, 3.468, 11.588], [3.577, 0.885, 5.867], [9.424, 1.002, 10.278], [5.295, 4.748, 11.957], [0.723, 1.288, 15.446], [8.545, 7.534, 8.253], [7.696, 5.496, 21.927], [4.231, 1.65, 18.014], [2.444, 6.615, 22.224], [2.502, 6.876, 20.03], [9.447, 4.153, 19.748], [9.446, 1.364, 22.225], [5.947, 9.394, 19.716], [7.694, 8.022, 21.735], [7.765, 1.646, 18.065], [4.194, 4.032, 23.324], [4.186, 2.775, 21.741], [5.944, 7.988, 23.687], [2.444, 1.366, 22.225], [7.832, 9.639, 18.063], [5.946, 6.614, 22.219], [4.193, 9.281, 23.322], [2.447, 5.181, 23.754], [0.618, 1.633, 18.237], [6.355, 0.099, 16.063], [0.691, 8.022, 21.738], [7.719, 8.274, 19.61], [2.375, 0.369, 18.311], [4.214, 2.979, 19.57], [5.947, 5.18, 23.747], [0.692, 2.772, 21.743], [4.18, 9.664, 17.9], [6.054, 0.322, 18.226], [5.945, 1.364, 22.224], [9.445, 2.736, 23.695], [2.442, 7.988, 23.693], [5.944, 10.428, 23.75], [2.445, 10.43, 23.751], [4.194, 0.249, 21.932], [7.694, 2.772, 21.74], [5.963, 1.604, 19.98], [5.946, 5.587, 18.548], [7.684, 2.988, 19.588], [0.699, 3.03, 19.633], [4.186, 8.296, 19.569], [7.643, 6.877, 18.122], [7.589, 4.398, 18.015], [0.694, 9.277, 23.322], [7.695, 9.276, 23.32], [9.445, 10.427, 23.752], [0.629, 9.641, 18.09], [9.461, 9.402, 19.978], [5.927, 6.885, 20.101], [9.469, 0.321, 18.528], [9.406, 6.875, 20.047], [7.695, 0.247, 21.933], [9.373, 5.655, 18.345], [2.52, 5.634, 18.308], [9.444, 7.985, 23.69], [0.71, 8.248, 19.608], [2.45, 4.147, 19.734], [7.696, 4.03, 23.32], [5.947, 4.144, 19.954], [9.443, 5.179, 23.749], [4.261, 6.914, 18.056], [0.695, 4.029, 23.326], [2.482, 1.624, 20.024], [5.943, 2.74, 23.692], [2.467, 9.397, 19.779], [0.695, 0.246, 21.932], [0.696, 5.494, 21.933], [2.443, 2.739, 23.697], [9.446, 6.613, 22.22], [4.186, 8.024, 21.737], [9.395, 1.63, 20.118], [4.193, 5.498, 21.932], [0.179, 2.807, 15.768], [0.686, 6.83, 18.179], [7.607, 1.46, 13.989], [4.208, 5.664, 14.613], [4.564, 8.861, 15.696], [0.705, 4.342, 17.926], [2.252, 5.433, 16.194], [7.566, 9.086, 13.543], [7.738, 3.615, 15.435], [9.643, 5.494, 16.188], [0.659, 4.549, 16.045], [2.873, 6.303, 12.764], [4.304, 4.413, 18.028], [2.196, 8.679, 12.625], [9.839, 7.806, 15.023], [7.862, 0.079, 14.846], [4.239, 2.112, 15.574]]}, "structure_after_r2SCAN": {"cell_angstrom": [10.5, 10.5, 29.0], "elements": "O O O O Si O O Si Si Si O O Si O O O O Si Si O O O O O Si Si O Si O O O O O Si Si Si O Si Si Si Si O O O O O O Si O O O O O O O O O O Si Si Si O O Si O O Si O O O Si O O O Hf O O Hf O O O Hf O O Hf O Hf Hf O O O O Hf Hf Hf O O O Hf Hf O O O O O O O Hf Hf Hf Hf O O Hf Hf O O O O Hf O O Hf Hf O Hf O Hf O O O Hf O O O O O O Hf O O O O O O Tl Tl O O O Tl O Ti O O Tl Tl Ti Tl", "tags": "010010111110011101101110100110101000000001110010011010100001000001101110212112121222212221121112211222222211111112221111121121121212121222221211111111111111111", "positions_angstrom": [[6.782, 2.084, 7.486], [7.964, 8.406, 10.803], [2.41, 1.189, 8.283], [6.141, 0.869, 5.246], [1.578, 5.741, 12.415], [6.708, 7.78, 6.515], [5.951, 7.338, 12.072], [10.453, 2.145, 10.727], [10.51, 5.068, 9.805], [6.944, 8.688, 12.073], [2.95, 3.175, 12.228], [4.824, 8.987, 5.367], [7.979, 6.825, 6.933], [5.212, 2.078, 11.966], [4.603, 6.167, 9.897], [1.274, 5.211, 10.853], [10.348, 5.186, 8.168], [2.431, 0.466, 9.717], [8.294, 7.113, 9.845], [9.706, 1.882, 7.889], [1.38, 1.366, 10.533], [1.706, 1.401, 13.69], [9.587, 6.293, 10.332], [5.014, 4.557, 7.683], [5.276, 0.724, 11.083], [10.426, 5.354, 6.553], [1.465, 5.712, 6.101], [1.516, 2.841, 12.965], [2.064, 9.407, 9.374], [2.702, 5.34, 8.379], [10.082, 3.509, 9.955], [10.083, 3.88, 5.996], [0.067, 2.628, 12.247], [9.359, 0.531, 8.723], [7.016, 2.098, 5.873], [4.957, 0.007, 5.975], [5.346, 5.989, 5.425], [6.513, 0.741, 8.343], [1.21, 9.049, 8.007], [5.143, 7.518, 6.034], [9.977, 2.309, 6.342], [7.089, 6.044, 10.13], [2.489, 0.55, 15.847], [1.287, 4.421, 13.497], [9.336, 6.486, 6.057], [7.905, 10.429, 8.362], [3.782, 0.378, 10.572], [2.366, 6.455, 7.252], [0.948, 1.643, 6.007], [5.922, 9.939, 11.786], [6.134, 1.163, 9.813], [7.331, 5.355, 7.122], [10.176, 0.329, 15.542], [8.602, 1.874, 5.533], [4.082, 3.576, 9.936], [1.222, 7.476, 7.797], [6.362, 3.542, 5.473], [3.753, 7.246, 6.898], [2.174, 0.802, 6.687], [5.747, 6.077, 11.05], [5.979, 4.816, 6.403], [10.334, 9.829, 8.282], [5.356, 10.391, 7.572], [4.13, 4.898, 9.0], [1.809, 9.721, 6.659], [0.625, 6.933, 12.883], [4.387, 3.418, 11.532], [3.577, 0.885, 5.867], [9.391, 1.0, 10.276], [5.408, 4.68, 11.874], [1.091, 1.165, 15.253], [8.545, 7.534, 8.253], [8.106, 5.404, 21.433], [4.632, 1.56, 17.585], [2.854, 6.523, 21.73], [2.905, 6.782, 19.55], [9.843, 4.058, 19.299], [9.856, 1.272, 21.731], [6.37, 9.303, 19.245], [8.104, 7.93, 21.241], [8.136, 1.554, 17.567], [4.604, 3.94, 22.83], [4.596, 2.683, 21.246], [6.354, 7.896, 23.192], [2.854, 1.274, 21.731], [8.192, 9.544, 17.446], [6.356, 6.522, 21.724], [4.603, 9.189, 22.828], [2.857, 5.089, 23.259], [1.053, 1.555, 17.704], [6.489, 0.181, 15.66], [1.101, 7.93, 21.243], [8.122, 8.196, 19.089], [2.804, 0.253, 17.918], [4.616, 2.914, 19.112], [6.357, 5.088, 23.253], [1.102, 2.68, 21.248], [4.562, 9.566, 17.48], [6.42, 0.255, 17.806], [6.355, 1.272, 21.729], [9.855, 2.644, 23.201], [2.852, 7.896, 23.199], [6.354, 10.336, 23.256], [2.855, 10.338, 23.257], [4.604, 0.157, 21.437], [8.104, 2.68, 21.245], [6.371, 1.524, 19.516], [6.351, 5.491, 18.056], [8.1, 2.884, 19.102], [1.089, 2.92, 19.147], [4.597, 8.185, 19.104], [8.051, 6.782, 17.626], [8.004, 4.295, 17.535], [1.104, 9.185, 22.828], [8.105, 9.184, 22.826], [9.855, 10.335, 23.258], [1.098, 9.543, 17.625], [9.834, 9.313, 19.381], [6.336, 6.792, 19.601], [9.878, 0.231, 17.903], [9.806, 6.792, 19.565], [8.105, 0.155, 21.439], [9.767, 5.552, 17.908], [2.92, 5.545, 17.87], [9.854, 7.893, 23.196], [1.106, 8.164, 19.127], [2.854, 4.051, 19.271], [8.106, 3.938, 22.826], [6.355, 4.061, 19.464], [9.853, 5.087, 23.255], [4.653, 6.811, 17.585], [1.105, 3.937, 22.832], [2.869, 1.541, 19.559], [6.353, 2.648, 23.197], [2.879, 9.294, 19.37], [1.105, 0.154, 21.438], [1.106, 5.402, 21.439], [2.853, 2.647, 23.203], [9.856, 6.521, 21.726], [4.596, 7.932, 21.243], [9.819, 1.525, 19.574], [4.603, 5.406, 21.438], [0.653, 2.746, 15.381], [1.084, 6.75, 17.702], [8.137, 1.289, 13.797], [4.627, 5.783, 14.449], [4.662, 9.041, 15.186], [1.092, 4.267, 17.498], [2.64, 5.392, 15.77], [7.663, 8.996, 13.482], [8.15, 3.62, 14.901], [10.007, 5.442, 15.755], [1.046, 4.522, 15.625], [3.118, 6.179, 12.558], [4.703, 4.305, 17.534], [2.436, 8.615, 12.491], [10.073, 7.784, 14.879], [8.123, -0.041, 14.766], [4.606, 2.226, 15.259]]}, "run_times": ["melt and quench of 2 cells with the learned potential PET-MAD, 64 runs (159 atoms): 1,997 to 5,311 s each on 4 vCPUs (AMD EPYC, Intel Xeon).", "r²SCAN relaxation, 125 runs (159 atoms): 112 to 1,273 s each on 16 vCPUs (AMD EPYC, Intel Xeon).", "HSE06 single point, 4 runs (159 atoms): 459 to 720 s each on 16 vCPUs (AMD EPYC)."]}